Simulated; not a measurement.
{"film": "amorphous In–Ga–Zn oxide (In:Ga:Zn = 1:1:4)", "defect": "one added H", "method": "Plane-wave PAW DFT in VASP 6.6.1, with the potentials In_d, Ga_d_GW, Zn, O and H, at 450 eV, in a periodic amorphous cell of about 72 metal atoms, made self-consistent at the one k-point (¼, ¼, ¼). Each run begins with a rough one in PBEsol, which in a charged cell gives a BRMIX warning, as it starts from neutral atoms. Every run is a single point at a structure that r²SCAN relaxed in our DFT code, in a cell that a learned potential had quenched. A defect's structure is a minimum from a search about one site. It needn't be the lowest there, nor its charge the stable one. The cell has one defect for about 100 O, and a uniform background cancels any charge. Its O are matched to the perfect film's by the least movement, which also names any vacant site, and a distance from the defect is from the nearest of that site and its H. r²SCAN and LAK are meta-GGAs, and HSE06 is a screened hybrid. A hyperfine coupling, as ESR or ENDOR sees it, is between the cell's one unpaired electron and a nucleus, with the atoms at rest, scalar relativity and no spin–orbit coupling. It has an isotropic (Fermi contact) part and a dipolar one, and its principal values include both. The core's polarisation is included for O, and left out for the metals. The nuclear g-factors are 5.586 for ¹H, −0.758 for ¹⁷O, 1.231 for ¹¹⁵In, 1.344 for ⁶⁹Ga and 0.350 for ⁶⁷Zn, from PySCF's table. An atom's spin is that within its own sphere, so the atoms' spins add up to less than one, and H's small sphere holds only about 37% of a neutral H atom's. The spread is the share of the atoms over which the spin lies, by the participation ratio of their spins' sizes. The pattern's standard deviation is that in field of all the ESR lines together, resolved splittings included, from the couplings of all the cell's In, Ga and H, taken as those isotopes, over all directions, at a g of 2 and in a much greater field. It isn't one line's width, and where one nucleus gives most of it, ESR may see separate lines. In, Ga and Zn count as bonded to O within 2.65, 2.35 and 2.5 Å, and to H within 2.45, 2.2 and 2.25, and H to O within 1.3.", "film's_making": "The film is modelled by 6 cubic, periodic and stoichiometric cells of 156 atoms, with no surface and no hydrogen of their own. A learned potential cooled each from a melt, at 10 K/ps from 1,900 to 700 K, at no pressure. 2 more of this film's cells were dropped for beginning to crystallise. r²SCAN relaxed the cells to zero pressure, though a cube keeps a shear stress of about 1 GPa, and aged them: it put a vacancy (neutral, and +2) or a proton at each O, or a hydride beside each metal atom, relaxed, undid that and relaxed again, and kept any form that was over 0.04 eV lower with no O–O or metal–metal bond. A wider search can still find lower ones. A sputtered or ALD film isn't made so, and its structure may differ.", "known_errors": "Such a form is almost never the stable one, and many sites have none. Of about 2,100, 99% lay over the mean of the two neighbouring charges in HSE06, and a neutral H atom by 1.7 to 3.2 eV. In eight small radicals in r²SCAN, each element's largest principal values were on average within 3% of those of PySCF with all electrons. In another, whose spin lies in a p orbital of O, r²SCAN's isotropic part there was 50% too large, and HSE06's 4%. At a Zn with spin in its d shell, the core's term that is left out can exceed the isotropic coupling. In six defects' cells in r²SCAN, four k-points moved the largest isotropic coupling by at most 3%, though in three the gap closed, so a larger cell, which wasn't tried, might not hold the electron so. LAK's and HSE06's values are at r²SCAN's structure, and would differ at their own. No second code has repeated a film.", "lab_check": "Against the largest principal values at ten nuclei, of interstitial Zn in ZnSe, H in CaF₂, muonium in MgO and the radicals ZnH, GaO and InO, HSE06's median miss was 5%, with eight within 30%, which passes our bars of 15% and three quarters. r²SCAN's was 5%, and LAK's 6%. But the only Ga and In among them, in GaO and InO, were 46 and 68% too small in HSE06, 30 and 44% in r²SCAN, and 10 and 12% in LAK. We found no measured coupling of a vacancy, or in a film.", "series": "Hyperfine couplings: added H atoms in amorphous In–Ga–Zn oxide (In:Ga:Zn = 1:1:4)", "cell": {"name": "cell 6, site 108", "atoms_with_no_defect": "In12 Ga12 Zn48 O84", "side_Å": 12.51, "film's_density_g/cm³": 5.7}, "charge": "0", "hydrogen_is": "H on metal", "atoms_within_4_Å_of_the_defect_or_described_below,_by_their_numbers_in_this_cell,_xyz_in_Å": "H 156: 0.00 0.00 0.00; Zn 29: 1.00 1.29 -0.69; Zn 70: -1.52 -1.31 0.28; O 91: -0.67 2.24 -0.34; In 1: 1.38 -0.87 1.78; O 76: 2.31 0.66 0.70; O 108: -0.81 -1.96 -1.43; Zn 43: -1.09 1.85 1.50; O 82: -2.63 0.25 0.18; O 136: -0.40 -1.95 1.86; O 101: 1.40 0.37 -2.38; In 9: -0.39 -0.55 -2.89; Zn 27: -2.27 1.58 -1.25; Zn 45: 0.74 -3.03 -0.92; O 93: -1.12 0.72 3.09; O 112: 2.24 -2.51 0.32; O 74: 0.76 2.85 2.08; O 128: -2.03 0.66 -2.96; O 75: 1.74 3.09 -0.98; Zn 41: -1.46 -1.13 3.37; O 79: -2.68 -2.92 0.30; O 139: 1.69 0.26 3.59", "about_this_form": ["This form is a minimum in r²SCAN, but not in HSE06. Relaxing it in HSE06 in our DFT code led to another structure, with a move of 1.4 Å and a formation energy about 1.9 eV lower, whose highest electron lies in the conduction band. All values here, HSE06's included, are at r²SCAN's structure."], "electrons": "one fewer than O²⁻, OH⁻, H⁻ and H₂ need, as with a neutral H atom or a hole on O", "energy_over_the_mean_of_the_two_neighbouring_charges'_forms_(at_−1,_the_one_that_was_searched_as_H⁻_on_metal)_in_HSE06_in_dft,_which_is_positive_if_this_form_is_never_the_stable_one_eV": 2.25, "spin's_spread": {"r²SCAN": 0.054, "LAK": 0.054, "HSE06": 0.04}, "atom_with_the_most_spin_in_its_sphere": {"r²SCAN": "O 91", "LAK": "O 91", "HSE06": "O 91"}, "nuclei,_which_are_any_H_and_the_atoms_with_the_most_spin_or_contact_density": [{"nucleus": "¹H of atom 156", "neighbours_(and_how_many_O_each_metal_has)": "Zn at 1.77 Å (4 O), Zn at 2.02 Å (4 O), In at 2.41 Å (5 O); nearest O at 2.36 and 2.50 Å", "spin_in_s,_p_and_d": {"r²SCAN": "0.152 0.000 0.000", "LAK": "0.147 0.000 0.000", "HSE06": "0.185 0.000 0.000"}, "isotropic_coupling_MHz": {"HSE06": 705}, "principal_values_MHz": {"HSE06": [703, 705, 707]}}, {"nucleus": "¹⁷O of atom 91", "neighbours_(and_how_many_O_each_metal_has)": "Zn at 1.93 Å (4 O), Zn at 1.95 Å (4 O), Zn at 1.95 Å (4 O), Zn at 2.31 Å (5 O)", "from_the_defect_Å": 2.36, "in_the_perfect_film": "Zn at 1.89 Å (4 O), Zn at 1.90 Å (4 O), Zn at 1.93 Å (4 O), Zn at 2.41 Å (5 O)", "moved_from_there_Å": 0.09, "spin_in_s,_p_and_d": {"r²SCAN": "0.005 0.194 0.000", "LAK": "0.005 0.205 0.000", "HSE06": "0.005 0.230 0.000"}, "isotropic_coupling_MHz": {"HSE06": -27}, "principal_values_MHz": {"HSE06": [16, 16, -115]}}, {"nucleus": "⁶⁷Zn of atom 29", "neighbours": "O at 1.95, 1.96, 1.97 and 2.01 Å; H at 1.77 Å; nearest metal Zn at 2.92 Å", "from_the_defect_Å": 1.77, "in_the_perfect_film": "O at 1.89, 1.97, 1.97 and 2.03 Å; nearest metal Zn at 2.74 Å", "moved_from_there_Å": 0.17, "spin_in_s,_p_and_d": {"r²SCAN": "-0.012 -0.010 0.086", "LAK": "-0.013 -0.012 0.094", "HSE06": "-0.014 -0.010 0.075"}, "isotropic_coupling_MHz": {"HSE06": -62.4}, "principal_values_MHz": {"HSE06": [-46.6, -64.3, -76.4]}}, {"nucleus": "¹⁷O of atom 76", "neighbours_(and_how_many_O_each_metal_has)": "Zn at 1.96 Å (4 O), Zn at 2.01 Å (4 O), In at 2.10 Å (5 O), In at 2.23 Å (5 O)", "from_the_defect_Å": 2.5, "in_the_perfect_film": "Zn at 1.97 Å (4 O), Zn at 2.03 Å (4 O), In at 2.07 Å (5 O), In at 2.25 Å (6 O)", "moved_from_there_Å": 0.17, "spin_in_s,_p_and_d": {"r²SCAN": "0.003 0.058 0.000", "LAK": "0.003 0.057 0.000", "HSE06": "0.003 0.058 0.000"}, "isotropic_coupling_MHz": {"HSE06": -22.9}, "principal_values_MHz": {"HSE06": [-10.9, -11.4, -46.3]}}, {"nucleus": "⁶⁷Zn of atom 70", "neighbours": "O at 1.92, 1.97, 1.99 and 2.03 Å; H at 2.02 Å; nearest metal Zn at 2.94 Å", "from_the_defect_Å": 2.02, "in_the_perfect_film": "O at 1.91, 1.92, 1.95 and 2.09 Å; nearest metal Zn at 3.00 Å", "moved_from_there_Å": 0.13, "spin_in_s,_p_and_d": {"r²SCAN": "-0.005 -0.003 0.038", "LAK": "-0.005 -0.003 0.039", "HSE06": "-0.006 -0.002 0.029"}, "isotropic_coupling_MHz": {"HSE06": -25.5}, "principal_values_MHz": {"HSE06": [-18.0, -28.4, -30.3]}}, {"nucleus": "⁶⁷Zn of atom 43", "neighbours": "O at 1.93, 1.95, 2.01 and 2.19 Å; nearest metal Zn at 2.70 Å", "from_the_defect_Å": 2.62, "in_the_perfect_film": "O at 1.90, 1.93, 2.05 and 2.15 Å; nearest metal Zn at 2.72 Å", "moved_from_there_Å": 0.07, "spin_in_s,_p_and_d": {"r²SCAN": "-0.003 -0.003 0.002", "LAK": "-0.003 -0.003 0.002", "HSE06": "-0.003 -0.003 0.002"}, "isotropic_coupling_MHz": {"HSE06": -12.6}, "principal_values_MHz": {"HSE06": [-12.2, -12.7, -13.0]}}, {"nucleus": "¹¹⁵In of atom 1", "neighbours": "O at 2.08, 2.10, 2.12, 2.16 and 2.36 Å; H at 2.41 Å; nearest metal Ga at 3.06 Å", "from_the_defect_Å": 2.41, "in_the_perfect_film": "O at 2.07, 2.09, 2.14, 2.23 and 2.28 Å; nearest metal Ga at 3.05 Å", "moved_from_there_Å": 0.17, "spin_in_s,_p_and_d": {"r²SCAN": "-0.002 -0.001 0.003", "LAK": "-0.002 -0.002 0.002", "HSE06": "-0.004 -0.002 0.003"}, "isotropic_coupling_MHz": {"HSE06": -105}, "principal_values_MHz": {"HSE06": [-100, -107, -108]}}], "ESR_pattern's_standard_deviation_mT": {"whole": {"r²SCAN": 12.2, "LAK": 12.1, "HSE06": 16.8}, "without_the_nucleus_that_adds_most": {"r²SCAN": 6.3, "LAK": 6.8, "HSE06": 11.2}}, "run_times": ["r²SCAN single point with spin, and hyperfine couplings, in VASP (157 atoms): 1,716 s on 16 vCPUs (AMD EPYC).", "LAK single point with spin, and hyperfine couplings, in VASP (157 atoms): 2,171 s on 16 vCPUs (AMD EPYC).", "HSE06 single point with spin, and hyperfine couplings, in VASP (157 atoms): 3,665 s on 32 vCPUs (AMD EPYC)."]}